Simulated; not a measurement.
{"material": "I4/mcm W₅Si₃(100) on Fd-3m TiW(100) [bcc (100)]", "family": "joints between two conductors", "design": {"substrate": "TiW", "film": "W5Si3", "fit": 1}, "method": "One abrupt interface between two stoichiometric slabs in vacuum, at 0 K, with the film strained to the substrate. Indices are on the axes of each space group's standard setting. Each crystal was relaxed beforehand in r²SCAN+rVV10 in VASP. The learned potential PET-MAD ranked its faces and endings, and with D3 chose the arrangement, and but for magnetic metals and some other magnets set the film's thinning and inner displacements and each slab's far face, which DFT holds as they are. r²SCAN+rVV10 in our DFT code (PAW, 480 eV, dipole correction) relaxed up to 6 Å on each side of the interface, and the same atoms of each slab alone, for up to three pairs of endings. The values are those of the pair with the highest work of separation less the cost of its two cuts, which is the potential's less what the bare slabs gain in DFT.", "check_against_measurements": {"summary": "The works were compared with published values for 30 pairs. The 6 pairs of solid elements, whose values rest on estimated surface energies, were 0.27 J/m² off (root mean square), but the 24 of a metal on a carbide, nitride or boride, mostly measured as liquid drops and then raised by 28% (the median by which the solid metals' calculated surface energies exceed their liquids' measured surface tensions), were 1.3 J/m² too high on average, and their differences hardly beat predicting none (1.15 against 1.26 J/m²). The work functions of 41 faces, nearly all of elements, were 0.31 eV off, and 0.11 eV too low on average. Works between other compounds, and the distance, are unchecked. About a fifth of the library was added after this comparison: most of its magnets, ordered alloys and semimetals, every crystal of over 24 atoms, and those with Pr, Nd or a noble gas.", "properties": {"work of separation": {"bar": "missed, with an error in a change of 1.18 J/m², against a bar of 0.45 and 1.44 for predicting no change", "least_change_taken_as_resolved": "1.45 J/m²"}, "contact potential": {"bar": "missed, with an error in a change of 0.41 eV, against a bar of 0.30 and 0.82 for predicting no change", "least_change_taken_as_resolved": "0.45 eV"}}}, "warnings": ["TiW is a small ordered cell, which stands for a crystal whose mixed atoms are usually disordered.", "Nothing tests how far the two crystals would react in time, or whether this interface could be grown. Other faces, endings or oxygen contents can give very different values."], "caution": "Some of these results are doubtful; see the notes after them.", "substrate": {"formula": "TiW", "space_group": "Fd-3m", "lattice_lengths_A": [6.341, 6.341, 6.341], "face": "(100)", "cells_in_the_ending": 1, "outer_planes_before_relaxing": "TiW, TiW at 1.6 Å", "on_the_relaxed_bare_face": "each element's outermost atom lies at a depth of 0.0 Å for Ti and 0.2 Å for W", "bare_work_function_eV": 3.84}, "film": {"formula": "W5Si3", "space_group": "I4/mcm", "lattice_lengths_A": [9.595, 9.595, 4.925], "face": "(100)", "cells_in_the_ending": 1, "outer_planes_before_relaxing": "W₂, Si₂ at 1.0 Å, W₂ at 1.9 Å, W₂Si₂ at 2.7 Å", "on_the_relaxed_bare_face": "each element's outermost atom lies at a depth of 0.0 Å for W and 0.5 Å for Si", "note": "The lattice lengths are the unstrained crystal's, and the bare levels the strained film's.", "bare_work_function_eV": 4.4}, "fit": "2 cells of W₅Si₃(100) on 5 of TiW(100), with [010] along [01-3], in 100.5 Å² and 176 atoms; the film is strained by +4.5% and +1.8% in the plane and −1.9% along its normal", "values": {"work_of_separation_J_per_m2": 4.18, "shortest_distance_across_A": 2.43, "contact_potential_eV": 0.55}, "standard_errors": {}, "definitions": {"work_of_separation_J_per_m2": "The energy to part the interface into two relaxed slabs, with the film still strained.", "shortest_distance_across_A": "The shortest distance between an atom of the substrate and one of the film.", "contact_potential_eV": "The film's work function less the substrate's, on the bare faces that join."}, "search": ["the learned potential PET-MAD, with D3's dispersion, relaxed 30 placings, and has a work of separation of 3.90 J/m² for this one", "TiW ends, before relaxing and in one cell of its face, in TiW, TiW at 1.6 Å", "W₅Si₃ ends, before relaxing and in one cell of its face, in W₂, Si₂ at 1.0 Å, W₂ at 1.9 Å, W₂Si₂ at 2.7 Å", "TiW's indices are on its ordered cell's axes, and its (100) is the (100) face of its parent bcc"], "other_endings": [], "bonding": "shortest distance across 2.43 Å (Si–Ti, the film's atom first); contacts within 1.17 times their covalent radii and 0.7 Å of both atoms' shortest: Si–Ti 9.9 per nm² at 2.43–3.10 Å, Si–W 8.0 per nm² at 2.48–3.06 Å, W–W 13.9 per nm² at 2.54–3.35 Å, W–Ti 12.9 per nm² at 2.57–3.19 Å", "structure": {"cell_A": [[4.484, 8.968, 0.0], [-8.968, 4.484, 0.0], [0.0, 0.0, 40.32]], "symbols": "Ti W Ti W Ti W Ti W Ti W Ti W Ti W Ti W Ti W Ti W Ti W Ti W Ti W Ti W Ti W Ti W Ti W Ti W Ti W Ti W Ti W Ti W Ti W Ti W Ti W Ti W Ti W Ti W Ti W Ti W Ti W Ti W Ti W Ti W Ti W Ti W Ti W Ti W Ti W Ti W W W Si Si W W W W Si Si W W Si Si W W W W Si Si W W W W Si Si W W Si Si W W W W Si Si W W W W Si Si W W Si Si W W W W Si Si W W W W Si Si W W Si Si W W W W Si Si W W W W Si Si W W Si Si W W W W Si Si W W W W Si Si W W Si Si W W", "substrate_atoms": 80, "positions_from_the_learned_potential_A": [[-2.24, 4.48, 6.97], [-4.48, 6.73, 7.22], [-2.24, 6.72, 8.55], [-4.48, 4.48, 8.57], [-4.49, 6.73, 10.14], [-2.24, 4.48, 10.18], [-4.48, 4.48, 11.74], [-2.24, 6.73, 11.74], [-2.23, 4.47, 13.34], [-4.47, 6.74, 13.31], [-2.24, 6.74, 14.91], [-4.48, 4.45, 14.87], [-4.41, 6.79, 16.42], [-2.18, 4.45, 16.49], [-4.67, 4.34, 17.73], [-2.23, 6.65, 17.99], [-2.24, 8.97, 6.97], [-4.48, 11.21, 7.22], [-2.24, 11.21, 8.55], [-4.48, 8.97, 8.57], [-4.49, 11.21, 10.14], [-2.24, 8.97, 10.18], [-4.48, 8.97, 11.74], [-2.24, 11.21, 11.74], [-2.25, 8.97, 13.32], [-4.46, 11.2, 13.31], [-2.24, 11.2, 14.95], [-4.45, 9.01, 14.91], [-4.49, 11.15, 16.56], [-2.23, 9.03, 16.63], [-4.27, 8.88, 18.49], [-2.37, 11.45, 18.16], [-6.72, 4.48, 6.97], [-0.0, 2.24, 7.22], [-6.73, 6.72, 8.55], [-4.48, 13.45, 8.57], [-0.0, 2.24, 10.14], [-6.73, 4.48, 10.18], [-0.0, 0.0, 11.74], [-6.73, 6.73, 11.74], [-6.73, 4.48, 13.31], [-0.02, 2.26, 13.33], [-6.74, 6.77, 14.87], [-8.96, 4.49, 14.88], [-0.11, 2.33, 16.53], [-6.82, 4.5, 16.39], [4.41, 8.88, 18.05], [-6.59, 6.93, 17.75], [-6.72, 8.97, 6.97], [-0.0, 6.73, 7.22], [2.24, 6.72, 8.55], [0.0, 4.48, 8.57], [-0.0, 6.73, 10.14], [-6.73, 8.97, 10.18], [0.0, 4.48, 11.74], [2.24, 6.73, 11.74], [2.24, 4.5, 13.31], [-0.01, 6.73, 13.31], [2.27, 6.72, 14.87], [0.01, 4.53, 14.91], [-0.02, 6.86, 16.46], [-6.63, 9.12, 16.43], [0.26, 5.15, 18.21], [2.27, 6.93, 18.16], [2.25, 8.97, 6.97], [-0.0, 11.21, 7.22], [-2.24, 2.24, 8.55], [0.0, 8.97, 8.57], [-0.0, 11.21, 10.14], [2.24, 8.97, 10.18], [-0.0, 8.97, 11.74], [-2.24, 2.24, 11.74], [2.25, 8.97, 13.3], [-0.0, 11.19, 13.32], [-2.29, 2.22, 14.94], [-0.05, 8.96, 14.87], [-0.06, 10.99, 16.57], [2.2, 8.82, 16.37], [0.02, 8.69, 18.64], [-2.35, 1.52, 18.17], [-0.33, 2.2, 33.35], [-2.0, 4.48, 33.35], [-3.08, 2.28, 32.76], [0.78, 4.39, 32.76], [-1.07, 6.32, 31.73], [3.25, 9.34, 31.73], [-3.39, 4.47, 31.02], [-1.15, 3.34, 31.02], [-1.15, 8.95, 31.34], [1.09, 7.83, 31.34], [0.96, 10.37, 30.43], [1.21, 5.28, 30.43], [-1.51, 5.42, 29.46], [-0.79, 1.27, 29.46], [-0.35, 7.75, 29.05], [2.53, 7.9, 29.05], [0.33, 3.51, 28.49], [-2.64, 3.18, 28.49], [1.47, 5.78, 27.98], [0.72, 9.87, 27.98], [-1.03, 0.78, 27.08], [-1.28, 5.9, 27.08], [1.09, 7.83, 26.4], [-1.15, 8.95, 26.4], [-1.15, 3.34, 26.4], [-3.39, 4.46, 26.39], [0.97, 4.79, 25.71], [-3.27, 1.9, 25.71], [2.96, 8.72, 24.85], [-0.77, 6.93, 24.85], [-0.42, 2.05, 24.31], [-1.89, 4.64, 24.3], [0.3, 9.04, 23.74], [1.89, 6.61, 23.74], [-3.04, 2.41, 23.28], [0.73, 4.28, 23.29], [-0.94, 6.42, 22.48], [3.12, 9.24, 22.49], [-3.33, 4.54, 21.77], [-1.15, 3.35, 21.75], [-1.09, 8.98, 21.48], [1.1, 7.84, 21.46], [0.99, 10.43, 20.97], [-3.21, 7.56, 21.11], [-1.35, 5.72, 20.19], [-5.1, 3.41, 20.07], [-4.28, 6.05, 19.43], [-2.52, 3.77, 19.22], [-4.82, 4.45, 33.35], [-6.48, 6.72, 33.35], [-7.57, 4.52, 32.76], [-3.7, 6.63, 32.76], [-5.55, 8.56, 31.73], [-1.24, 11.58, 31.73], [1.09, 2.23, 31.02], [-5.63, 5.59, 31.02], [3.34, 6.7, 31.34], [-3.39, 10.07, 31.34], [-3.52, 12.62, 30.43], [-3.27, 7.52, 30.43], [-5.99, 7.66, 29.46], [-5.27, 3.51, 29.46], [-4.83, 10.0, 29.05], [-1.95, 10.14, 29.05], [-4.15, 5.75, 28.49], [-7.12, 5.42, 28.49], [-3.02, 8.02, 27.98], [-3.76, 12.12, 27.98], [-5.51, 3.02, 27.08], [-5.76, 8.15, 27.08], [-3.39, 10.07, 26.4], [3.34, 6.71, 26.4], [-5.63, 5.58, 26.4], [1.09, 2.22, 26.39], [-3.52, 7.03, 25.71], [-7.76, 4.15, 25.71], [-1.53, 10.98, 24.8], [-5.25, 9.15, 24.8], [-4.86, 4.28, 24.3], [-6.4, 6.89, 24.3], [-4.2, 11.28, 23.72], [-2.6, 8.86, 23.73], [-7.48, 4.59, 23.35], [-3.78, 6.56, 23.33], [-5.52, 8.65, 22.37], [-1.22, 11.49, 22.37], [1.03, 2.15, 21.81], [-5.64, 5.56, 21.77], [3.27, 6.68, 21.46], [-3.38, 10.07, 21.41], [-3.59, 12.58, 21.14], [1.18, 5.24, 20.99], [-6.21, 7.68, 20.14], [-0.92, 0.98, 20.22], [0.24, 2.94, 19.29], [-7.0, 5.1, 19.46]], "relaxed_positions_A": [[-2.24, 4.48, 6.97], [-4.48, 6.73, 7.22], [-2.24, 6.72, 8.55], [-4.48, 4.48, 8.57], [-4.49, 6.73, 10.14], [-2.24, 4.48, 10.18], [-4.48, 4.48, 11.74], [-2.24, 6.73, 11.74], [-2.26, 4.51, 13.37], [-4.43, 6.74, 13.3], [-2.11, 6.77, 15.02], [-4.46, 4.51, 14.95], [-4.35, 6.82, 16.49], [-2.36, 4.51, 16.55], [-4.48, 2.38, 16.79], [-2.28, 6.77, 18.05], [-2.24, 8.97, 6.97], [-4.48, 11.21, 7.22], [-2.24, 11.21, 8.55], [-4.48, 8.97, 8.57], [-4.49, 11.21, 10.14], [-2.24, 8.97, 10.18], [-4.48, 8.97, 11.74], [-2.24, 11.21, 11.74], [-2.21, 8.99, 13.36], [-4.47, 11.23, 13.3], [-2.27, 11.23, 15.04], [-4.39, 9.0, 14.83], [-4.8, 11.05, 16.81], [-2.26, 9.04, 16.56], [-4.03, 8.98, 18.84], [-2.39, 11.26, 17.99], [-6.72, 4.48, 6.97], [-0.0, 2.24, 7.22], [-6.73, 6.72, 8.55], [-4.48, 13.45, 8.57], [-0.0, 2.24, 10.14], [-6.73, 4.48, 10.18], [0.0, 0.0, 11.74], [-6.73, 6.73, 11.74], [-6.71, 4.46, 13.32], [-0.04, 2.25, 13.28], [-6.71, 6.69, 14.74], [-9.01, 4.49, 14.88], [-0.11, 2.3, 16.33], [-6.7, 4.52, 16.35], [4.44, 9.08, 17.81], [-6.64, 6.83, 17.64], [-6.72, 8.97, 6.97], [-0.0, 6.73, 7.22], [2.24, 6.72, 8.55], [0.0, 4.48, 8.57], [-0.0, 6.73, 10.14], [-6.73, 8.97, 10.18], [0.0, 4.48, 11.74], [2.24, 6.73, 11.74], [2.24, 4.5, 13.29], [0.01, 6.76, 13.31], [2.28, 6.86, 14.83], [-0.05, 4.55, 14.82], [0.4, 6.9, 16.75], [-6.67, 9.04, 16.13], [-0.07, 4.58, 17.75], [2.29, 4.93, 18.69], [2.25, 8.97, 6.97], [-0.0, 11.21, 7.22], [-2.24, 2.24, 8.55], [0.0, 8.97, 8.57], [-0.0, 11.21, 10.14], [2.24, 8.97, 10.18], [0.0, 8.97, 11.74], [-2.24, 2.24, 11.74], [2.2, 9.03, 13.36], [-0.01, 11.23, 13.36], [-2.34, 2.3, 14.98], [-0.02, 9.06, 15.02], [-0.3, 9.18, 18.43], [2.14, 9.09, 16.6], [-0.18, 6.66, 19.52], [-2.16, -1.23, 19.0], [-0.25, 1.41, 33.15], [-1.92, 3.68, 33.14], [-3.0, 1.49, 32.55], [0.86, 3.59, 32.55], [-0.99, 5.52, 31.52], [3.33, 8.54, 31.52], [-3.31, 3.67, 30.81], [-1.07, 2.55, 30.81], [-1.07, 8.15, 31.13], [1.17, 7.03, 31.13], [1.04, 9.58, 30.22], [1.29, 4.49, 30.23], [-1.43, 4.63, 29.25], [-0.71, 0.47, 29.25], [-0.27, 6.96, 28.84], [2.61, 7.1, 28.84], [0.41, 2.72, 28.28], [-2.56, 2.38, 28.28], [1.54, 4.98, 27.77], [0.8, 9.08, 27.78], [-0.95, -0.01, 26.87], [-1.2, 5.11, 26.87], [1.17, 7.03, 26.19], [-1.07, 8.15, 26.19], [-1.07, 2.55, 26.19], [-3.31, 3.67, 26.19], [1.04, 3.99, 25.5], [-3.19, 1.11, 25.5], [3.04, 7.94, 24.63], [-0.69, 6.08, 24.6], [-0.32, 1.26, 24.11], [-1.88, 3.79, 24.07], [0.37, 8.25, 23.6], [1.98, 5.76, 23.56], [-3.01, 1.6, 23.08], [0.69, 3.52, 23.18], [-1.01, 5.6, 22.16], [3.33, 8.37, 22.24], [-3.35, 3.63, 21.42], [-1.12, 2.53, 21.58], [-1.07, 8.2, 21.35], [1.23, 7.06, 21.49], [1.06, 9.59, 20.8], [-3.18, 6.69, 20.66], [-1.71, 4.56, 19.7], [-4.94, 2.57, 19.67], [-4.29, 4.83, 18.66], [-2.33, 2.17, 18.62], [-4.74, 3.65, 33.15], [-6.4, 5.92, 33.14], [-7.49, 3.73, 32.55], [-3.63, 5.83, 32.55], [-5.47, 7.77, 31.52], [-1.16, 10.78, 31.52], [1.17, 1.43, 30.81], [-5.55, 4.79, 30.81], [3.42, 5.91, 31.13], [-3.31, 9.27, 31.13], [-3.44, 11.82, 30.22], [-3.19, 6.73, 30.23], [-5.92, 6.87, 29.25], [-5.19, 2.71, 29.25], [-4.75, 9.2, 28.84], [-1.87, 9.34, 28.84], [-4.07, 4.96, 28.28], [-7.04, 4.63, 28.28], [-2.94, 7.22, 27.77], [-3.68, 11.32, 27.78], [-5.43, 2.23, 26.87], [-5.68, 7.35, 26.87], [-3.31, 9.27, 26.19], [3.42, 5.91, 26.19], [-5.55, 4.79, 26.19], [1.17, 1.43, 26.19], [-3.44, 6.23, 25.5], [-7.68, 3.35, 25.5], [-1.46, 10.24, 24.58], [-5.2, 8.36, 24.63], [-4.77, 3.57, 24.07], [-6.32, 6.05, 24.1], [-4.13, 10.47, 23.56], [-2.5, 8.06, 23.6], [-7.41, 3.78, 23.06], [-3.61, 5.74, 23.03], [-5.36, 7.84, 22.25], [-1.2, 10.74, 22.12], [1.21, 1.48, 21.68], [-5.53, 4.81, 21.54], [3.42, 5.88, 21.16], [-3.27, 9.26, 21.36], [-3.4, 11.76, 20.74], [1.21, 4.42, 21.0], [-5.82, 7.01, 19.97], [-0.71, 0.48, 20.11], [0.41, 2.57, 19.28], [-6.93, 4.73, 19.32]], "largest_force_eV_per_A": 0.073}, "notes_on_the_results": {"warnings": ["The joined cell has rearranged, moving an atom of W in TiW by 3.6 Å, and another search could end elsewhere."]}, "run_times": ["structure search with the learned potential PET-MAD and D3 (176 atoms): 465 s on 16 vCPUs (AMD EPYC).", "r²SCAN+rVV10 relaxation of a slab in our DFT code, 3 runs (80 to 176 atoms): 137 to 1,774 s each on 16 vCPUs (AMD EPYC).", "r²SCAN+rVV10 single point of a slab in our DFT code (176 atoms): 241 s on 60 vCPUs (Intel Xeon).", "r²SCAN+rVV10 single point of a slab in our DFT code, 2 runs (80 to 96 atoms): 119 to 309 s each on 16 vCPUs (AMD EPYC, Intel Xeon)."]}